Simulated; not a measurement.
{"formula": "KCu3S2", "space_group": "C2/m", "property": "an insulator's optical gap, which is its quasiparticle gap less the exciton's binding", "method": {"name": "G₀W₀ with the Wannier–Mott model, starting from the crystal as relaxed in r²SCAN", "program": "dft", "as_run": ["Optical gap by G₀W₀, with the Wannier–Mott model in place of the Bethe–Salpeter equation, in the DFT code, from r²SCAN's states on its structure from r²SCAN. Spin–orbit coupling, phonons and the ions' screening are left out."], "by_quantity": ["optical gap: G₀W₀ and the Wannier–Mott model, for the lowest exciton, which may be dark or indirect; estimated for the indirect exciton, with the direct one at 1.57 eV, and with the binding by the Wannier–Mott model"], "in_general": "The lowest singlet exciton's binding energy is taken off G₀W₀'s gap from r²SCAN. Spin–orbit coupling, phonons and the ions' screening are left out. The result missed 45 measured optical gaps above 3 eV by 0.4 eV on average, against HSE06's 0.8. It averaged 0.3 eV too low above 5 eV. Those tests extrapolated the basis, where this calculation takes the DFT code's correction for it, and their errors needn't hold where compact d or f levels form a band edge. The DFT code calculates the quasiparticle levels and solves the equation. Our own scripts extrapolate both in k-points, apply the DFT code's correction for the incomplete basis, subtract the binding from the gap, and use the Wannier–Mott formula for an exciton that is too wide.", "caveats": ["No parameter was fitted to measurement, but r²SCAN is G₀W₀'s usual start here because it came nearest to measured gaps in tests, which may have included this crystal."]}, "notes": ["Optical gap by G₀W₀, with the Wannier–Mott model in place of the Bethe–Salpeter equation, in the DFT code, from r²SCAN's states on its structure from r²SCAN. Spin–orbit coupling, phonons and the ions' screening are left out."], "caution": "Some of these results are doubtful; see the notes after them.", "values": {"optical_gap_by_G₀W₀_and_the_Wannier–Mott_model_in_eV": "1.49 (estimated for the indirect exciton, with the direct one at 1.57 eV, and with the binding by the Wannier–Mott model)", "energy_of_the_lowest_direct_exciton_by_G₀W₀_and_the_Wannier–Mott_model_in_eV": 1.57, "excess_of_the_least_direct_gap_over_the_band_gap_by_G₀W₀_before_the_exciton_in_eV": 0.08, "binding_energy_of_the_exciton_that_the_optical_gap_counts_in_eV": "0.05 (by the Wannier–Mott model)", "band_gap_by_G₀W₀_before_the_exciton_in_eV": 1.54, "is_found_to_have_a_dark_or_weak_lowest_exciton_with_no_bright_line_within_0.4_eV_(counted_as_no_if_its_brightness_isn't_calculated)": false}, "structure": {"cell": {"a": 14.52, "b": 3.869, "c": 8.246, "beta": 113.04}, "sites": [["K", "4i", 0.1338, 0, 0.0434], ["Cu", "4i", 0.0649, 0, 0.4115], ["Cu", "4i", 0.31, 0, 0.5799], ["Cu", "4i", 0.4061, 0, 0.3614], ["S", "4i", 0.1935, 0, 0.691], ["S", "4i", 0.4774, 0, 0.7589]], "relaxed_in": "r²SCAN", "starting_structure": "a measured one from the Crystallography Open Database"}, "notes_on_the_results": {"notes": ["Band gap by G₀W₀: 1.54 eV, indirect, from the zone-boundary point k = (1, 0, −0.5) to Γ. The least direct gap is 1.62 eV, at Γ. Here k is in the reciprocal axes of the conventional cell.", "The bands' curvature at r²SCAN's least direct gap suggests an exciton with a radius of 19 Å, too wide for the equation's k-meshes, so the equation wasn't tried. The Wannier–Mott model stands in, with r²SCAN's masses and an electronic permittivity of 7.20 by perturbation theory. It gives a binding energy of 0.05 eV. The exciton's brightness isn't calculated.", "Optical gap: 1.49 eV, with a numerical error of about 0.26 eV. That error's share from the basis isn't measured for this crystal, but is taken as 40% of G₀W₀'s correction for it, and at least 0.25 eV. The optical gap is an estimate of the indirect exciton's energy. Only the direct exciton is calculated, which lies at 1.57 eV, and the indirect one is taken to be bound as strongly. Light makes an indirect exciton only with a phonon, so absorption begins weakly.", "The compact d levels of Cu converge very slowly with the basis in GW, so where they form a band edge, the gap rests on the DFT code's correction for that basis, and may be off by a few tenths of an eV."], "on_the_method": {"caveats": ["The bands' curvature at r²SCAN's least direct gap suggests an exciton with a radius of 19 Å, too wide for the equation's k-meshes, so the equation wasn't tried. The Wannier–Mott model stands in, with r²SCAN's masses and an electronic permittivity of 7.20 by perturbation theory. It gives a binding energy of 0.05 eV.", "The optical gap is an estimate of the indirect exciton's energy.", "The compact d levels of Cu converge very slowly with the basis in GW, so where they form a band edge, the gap rests on the DFT code's correction for that basis, and may be off by a few tenths of an eV."], "uncertainty_of_the_calculation": {"optical gap": "0.26 eV"}}}, "run_times": {"this_calculation": ["G₀W₀@r²SCAN quasiparticle energies with their ground state (12 atoms, 15 k-points, 562 bands, 100 eV screening cutoff): 29 s on 4 vCPUs (AMD EPYC).", "G₀W₀@r²SCAN quasiparticle energies with their ground state (12 atoms, 30 k-points, 562 bands, 100 eV screening cutoff): 18 s on 16 vCPUs (Intel Xeon).", "G₀W₀@r²SCAN quasiparticle energies without the basis correction, with their ground state (12 atoms, 30 k-points, 562 bands, 100 eV screening cutoff): 2.3 min on 4 vCPUs (Intel Xeon).", "G₀W₀@r²SCAN quasiparticle energies with the basis correction, with their ground state (12 atoms, 30 k-points, 373 bands, 101 eV screening cutoff): 2.1 min on 4 vCPUs (Intel Xeon).", "r²SCAN single point with band energies (12 atoms, 108 k-points, bands at 11 k-points): 17 s on 4 vCPUs (AMD EPYC).", "r²SCAN single point with band energies (12 atoms, 200 k-points, bands at 53 k-points): 7 s on 16 vCPUs (AMD EPYC).", "r²SCAN DFPT permittivity and Born charges with their ground state (12 atoms, 200 k-points, 2,400-point k-mesh for the field's response in a reduced basis): 15 min on 32 vCPUs (AMD EPYC).", "Together these used 8.4 vCPU-hours."]}}